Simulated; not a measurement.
{"formula": "Rb2Pu2TiSe6", "space_group": "C2/m", "property": "orbital make-up of the electronic states", "method": {"name": "r²SCAN+rVV10, with Löwdin's projections of the states", "program": "our DFT code", "known_error": "In our tests on 61 crystals, our DFT code and VASP agreed within 0.05 eV on a centre and 1 point on a share nine times in ten, but another choice of orbitals often changes a share by 10 to 60% of itself, and typically moves a centre by 0.1 eV, or by 0.3 for an early metal's d and 0.7 for a metal's p."}, "notes": ["Our DFT code projects the states on free atoms' orbitals, made orthogonal by Löwdin's method, and our own script averages over energy, so counts and shares are approximate.", "A shell's centre is the mean energy of the middle 80% of its filled states, over all its element's atoms, and its marks are the means around their 10% and 90% points. Its count includes its share of the bonds, so a formally empty shell has one too.", "Energies are from the valence-band top, and states are counted down to −12 eV, or −17 for Rb 4p, Pu 6d, Ti 3d and Se 4p. A shell may have gaps between its marks, so its centre is a mean and needn't be a level. Weight in a distant band can pull a mark far out, and the centre too.", "In reality the 5f states of Pu are much changed by spin–orbit coupling and by correlation, which are left out, so their figures are only a rough guide.", "The shares of the highest filled and the lowest empty state are means over any states that are degenerate with them. Those within 0.3 eV can differ, since a flatter band nearby can outweigh that state.", "The rest of the states lies in shells that aren't named, such as most elements' outer s, or in no orbital, as between the atoms. Most metals' empty p shells aren't projected on, so their neighbours' counts and shares take in part of that weight.", "The d shell of Pu is wide enough to take in part of the neighbours' states, so its weight in the filled states can be too high.", "These states are calculated without spin–orbit coupling, which would split Rb 4p and Se 4p, and could mix or swap the make-up of the band edges.", "The remaining notes are on the crystal's structure and ground state.", "A partly filled 5f shell has several states in r²SCAN, and a calculation can end in one that is up to 0.1 eV per atom above the lowest, with another gap and another ranking of the magnetic orders.", "r²SCAN puts the filled 5f levels of plutonium too high and the empty ones too low, so the real gap may be much wider than r²SCAN's.", "r²SCAN+rVV10 can choose the wrong magnetic order, or give one to a crystal that really has none."], "caution": "The crystal's structure or ground state is in some doubt; see the notes after the results.", "structure": {"cell": {"a": 7.137, "b": 12.117, "c": 8.355, "beta": 107.29}, "sites": [["Rb", "4g", 0, 0.1742, 0], ["Pu", "4h", 0, 0.3328, 0.5], ["Ti", "2c", 0, 0, 0.5], ["Se", "4i", 0.2346, 0, 0.3123], ["Se", "8j", 0.22, 0.1508, 0.6905]], "relaxed_in": "r²SCAN+rVV10", "starting_structure": "a calculated one from the Alexandria database"}, "values": {"filled_shells": {"Rb 4p": {"electrons_per_atom": 6.0, "centre_eV": -11.77, "lower_mark_eV": -12.2, "upper_mark_eV": -11.6}, "Pu 6d": {"electrons_per_atom": 2.1, "centre_eV": null, "lower_mark_eV": null, "upper_mark_eV": -2.0}, "Pu 5f": {"electrons_per_atom": 5.3, "centre_eV": -0.97, "lower_mark_eV": -2.2, "upper_mark_eV": -0.4}, "Ti 3d": {"electrons_per_atom": 2.5, "centre_eV": -3.21, "lower_mark_eV": null, "upper_mark_eV": -1.6}, "Se 4p": {"electrons_per_atom": 4.6, "centre_eV": -2.84, "lower_mark_eV": -4.1, "upper_mark_eV": -1.7}}, "shares_within_0.3_eV_of_the_valence_band_top_percent": {"Pu 5f": 57, "Se 4p": 32, "Ti 3d": 6, "Pu 6d": 3, "the rest": 2}, "shares_within_0.3_eV_of_the_conduction_band_bottom_percent": {"Ti 3d": 61, "Pu 5f": 25, "Se 4p": 8, "Pu 6d": 4, "the rest": 3}, "shares_of_the_highest_filled_state_percent": {"Se 4p": 52, "Pu 5f": 44, "Pu 6d": 2, "the rest": 1}, "shares_of_the_lowest_empty_state_percent": {"Ti 3d": 58, "Pu 5f": 22, "Pu 6d": 9, "Se 4p": 6, "the rest": 5}, "other_spins_edge_below_the_valence_band_top_eV": 1.24, "other_spins_edge_above_the_conduction_band_bottom_eV": 0.34, "top_and_bottom_have_opposite_spins": false}, "ground_state": {"method": "r²SCAN+rVV10", "program": "our DFT code", "energy_above_hull_meV_per_atom": 48, "magnetic_order": "ferromagnetic", "kind_of_order_is_decided_in_this_method": false}, "notes_on_the_results": {"notes": ["Part of Pu 6d lies far down, among the s bands, which pull its lower mark down to −13.0 eV, and can pull its centre too, which comes out at −4.93 eV, so neither is given as a value.", "Part of Ti 3d lies far down, among the s bands, which pull its lower mark down to −6.1 eV, so that isn't given as a value.", "The highest energy at which Rb 4p holds most of the states is −11.49 eV, and the next band begins 6.65 eV above that.", "The remaining notes are on the crystal's structure and ground state.", "The ground state's moments on plutonium are the spins alone, without the orbital moments that spin–orbit coupling brings. The real moments on plutonium, and their order, may be quite different, or they may vanish.", "The magnetic order is undecided, since an order that lay near or below parallel spins in rougher runs has no final run on this structure.", "The gap depends on the magnetic order: on the k-points of the final runs in r²SCAN+rVV10, an order with opposed spins at +5.9 meV per Pu has a gap of about 0.5 eV, where the given order has none.", "A distortion to a lower symmetry strains the crystal by up to 0.4%, which is averaged out in the structure that is given."]}, "run_times": {"this_property": ["Our DFT code, r²SCAN+rVV10 single point with density of states (22 atoms, 75 k-points, 280-point k-mesh for the density of states, spin-polarised): 25 min on 32 vCPUs (Intel Xeon)."]}}